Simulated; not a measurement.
{"formula": "Na3LiZnRuO6", "space_group": "C2", "property": "magnetic ground state among collinear orders", "method": {"name": "r²SCAN", "program": "dft", "known_error": "On insulators without a U in our tests, it told rightly whether a magnet has a net moment or is an antiferromagnet in 124 of 135, missed measured ordered moments by 0.4 μB on average, and gave an order to 9 of 22 that really have none. Its competing phases and elements may have used any of our builds. Put on one zero, their energies agreed within 0.13 meV per atom in nine of ten, but about one magnetic run in fifty ended in another state."}, "notes": ["The moments are spins alone, and a site's is that within a sphere whose radius is about 0.4 of its atom's shortest bond. That holds only a third to three quarters of a 4d or 5d ion's spin.", "A label such as O1 counts that element's sites, in the structure's order."], "caution": "Some of these results are doubtful; see the notes after them.", "values": {"magnetic_order": "antiferromagnetic", "kind_of_order_is_decided_in_this_method": true, "net_moment_μB_per_formula_unit": 0.0, "site_moments_μB": {"Zn": [0.04, -0.04], "Ru": [1.16, -1.16], "O1": [0.13, -0.13], "O2": [0.13, -0.13], "O3": [0.05, -0.05]}, "list_of_orders": [{"order": "spins opposed in 2/3 of the Ru–Ru pairs at 5.27 Å, none at 5.53 Å and none at 6.31 Å", "energy_meV_per_magnetic_atom": -5.5}, {"order": "the ground state's order (spins opposed in 2/3 of the Ru–Ru pairs at 5.27 Å, all at 5.53 Å and all at 6.31 Å)", "energy_meV_per_magnetic_atom": -3.4}, {"order": "parallel spins", "energy_meV_per_magnetic_atom": 0}, {"order": "spins opposed in 1/3 of the Ru–Ru pairs at 5.27 Å, none at 5.53 Å and half at 6.31 Å", "energy_meV_per_magnetic_atom": 7.3}]}, "structure": {"cell": {"a": 5.275, "b": 9.106, "c": 5.548, "beta": 108.88}, "sites": [["Na", "2a", 0, 0, 0], ["Na", "2a", 0, 0.319, 0], ["Na", "2a", 0, 0.6682, 0], ["Li", "2b", 0, 0.1642, 0.5], ["Zn", "2b", 0, 0.8247, 0.5], ["Ru", "2b", 0, 0.4931, 0.5], ["O", "4c", 0.2164, 0.6525, 0.7064], ["O", "4c", 0.2262, 0.3438, 0.7102], ["O", "4c", 0.238, 0.4908, 0.3009]], "relaxed_in": "r²SCAN", "starting_structure": "a calculated one from the Open Quantum Materials Database"}, "ground_state": {"method": "r²SCAN", "program": "dft", "energy_above_hull_meV_per_atom": 21}, "notes_on_the_results": {"notes": ["By their coarse meshes of k-points, the list's energies can be several meV off.", "Spins are opposed in 2/3 of the Ru–Ru pairs at 5.27 Å and in all at 5.55 Å.", "This is the lowest state found from eight collinear starts. The list's distances and energies, per Ru, are from rougher runs with fewer k-points, on the structure relaxed from parallel spins. With the two compared states relaxed and with the full k-points, this state lies 15.2 meV per Ru below parallel spins. The order that is lowest in the list has no final run to set against this one, so the pattern of the opposed spins is in doubt. The list leaves out further states, from +15.4 up.", "Without a U, the gap in r²SCAN of a compound with moments on an open d shell can be several times too narrow.", "The ground state leaves out spin–orbit coupling, which is strong on Ru, and can change or remove the moments, and with them the order and any gap."]}}